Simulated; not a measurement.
{"formula": "P4ON6", "space_group": "Pnnm", "property": "point defect", "of": {"defect": "interstitial H"}, "method": {"name": "HSE06 supercell at one k-point, with the atoms held where r²SCAN left them after a search in PBEsol, and corrected for its size", "program": "VASP 6.6.1, with our DFT code for the band gap and the permittivities, and pydefect 0.10.1 for the correction", "known_error": "Hydrogen's levels were 0.09 eV from measured ones on average in eight semiconductors, though in wide gaps it came out deep where a shallow state is also seen."}, "notes": ["Charges from +1 to −1 were calculated, in a supercell of 88 atoms whose images lie 11.5 Å apart. There, at one mean-value k-point, away from Γ, VASP relaxed ten defect structures with PBEsol, and then, with r²SCAN, the best at each charge that the defect held. A relaxation stops, often at its first step in the second functional, once it is predicted to gain under 4 meV more in the first or 8 meV in the second, and that gain is counted. One that runs out of steps may have up to 50 meV left. The size correction (after Kumagai and Oba) uses a static permittivity of 6.0 to 7.6 by axis.", "Only its likeliest places were calculated, so a lower one may have been missed. Only the nearest neighbours are listed, so longer bonds may be left out.", "The remaining notes are on the crystal's structure and ground state.", "The gap in r²SCAN is typically 20 to 30% too narrow, by our tests."], "caution": "Some of these results are doubtful; see the notes after them.", "structure": {"cell": {"a": 6.115, "b": 6.859, "c": 6.839}, "sites": [["P", "4e", 0, 0, 0.1859], ["P", "4g", 0.2057, 0.36, 0], ["O", "2c", 0, 0.5, 0], ["N", "4g", 0.1021, 0.137, 0], ["N", "8h", 0.1754, 0.8795, 0.2986]], "relaxed_in": "r²SCAN", "starting_structure": "a calculated one from the Materials Project"}, "values": {"host_band_gap_eV": 6.02, "stable_charges": [1, -1], "transition_levels": [{"charges": "+1/-1", "above_valence_band_eV": 3.25, "below_conduction_band_eV": 2.77}]}, "ground_state": {"method": "r²SCAN", "program": "our DFT code", "energy_above_hull_meV_per_atom": 0, "magnetic_order": "none"}, "notes_on_the_results": {"notes": ["VASP then ran HSE06 on three of the defect's structures and on the perfect cell, with the atoms held. Those are the states that were stable in r²SCAN or might become so, and the hybrid hasn't tested any other charge. The valence-band top is the perfect cell's highest level, moved by r²SCAN's step from its k-point to the true top, and the gap of 6.0 eV is HSE06's by our DFT code.", "As the Fermi level rises through the gap, the defect's charge goes from +1 to −1. (+1/−1) lies 3.25 eV above the valence-band top and 2.77 eV below the conduction-band bottom. It takes more than one electron at once (negative U), and there the charge 0 lies 1.03 eV higher.", "Counting from the valence-band top, the study from r²SCAN's energies, in the same gap, has (+1/−1) at 3.17 eV.", "At a charge of +1, it has 1 N at 1.03 Å. At a charge of −1, it has 1 P at 1.41 Å, and one P atom has moved 0.9 Å towards it.", "HSE06 often makes so wide a gap too narrow, by a few tenths of an eV or, in the widest, by over 2 eV, so levels may lie further from one edge or both than is given, and one just inside the true gap may be missed."]}, "run_times": {"this_property": ["Our DFT code, r²SCAN single point (22 atoms, 36 k-points): 8 s on 4 vCPUs (AMD EPYC).", "Our DFT code, HSE06 single point with band energies (22 atoms, 3×3×3 k-mesh, bands at 7 k-points): 84 s on 16 vCPUs (AMD EPYC).", "Our DFT code, r²SCAN single point with band energies (22 atoms, 90 k-points, bands at 4 k-points): 13 s on 4 vCPUs (AMD EPYC).", "Our DFT code, r²SCAN DFPT Γ-point phonons, permittivity and Born charges with their ground state (22 atoms, 36 k-points, further k-points of its own for the field's response): 30 s on 16 vCPUs (AMD EPYC).", "pydefect, finite-size charge corrections, 12 runs: 2 s each on 4 vCPUs (AMD EPYC), summing to 24 s.", "Its runs, timed or not, include those on the perfect crystal, and the semilocal search for the defect's structures."]}}